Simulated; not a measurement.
{"formula": "Zr3ON", "space_group": "R-3", "property": "Bader charges", "method": {"name": "r²SCAN, with Bader's analysis of the density", "program": "our DFT code", "known_error": "In our tests on over 100 crystals, our DFT code's and VASP's mean charges of an element differed by 0.01 e in the median, and by about 0.3 e at most, in perchlorates, where our DFT code's match a calculation with all the electrons."}, "notes": ["A Bader charge is not an oxidation state: in a salt it's usually smaller, and in an alloy it also counts how the atoms share the space.", "Our own script averages the atoms' charges, and gives any maximum of the density on a bond between two like atoms of a non-metal or metalloid to those atoms.", "Electrons between the atoms, as in an electride, count as an atom's unless the density has a maximum there."], "structure": {"cell": {"a": 5.642, "c": 15.699}, "sites": [["Zr", "18f", 0.0034, 0.3406, 0.4183], ["O", "6c", 0, 0, 0.3386], ["N", "6c", 0, 0, 0.1629]], "relaxed_in": "r²SCAN", "starting_structure": "a calculated one from the Alexandria database"}, "values": {"mean_charges_e": {"Zr": 1.13, "O": -1.49, "N": -1.91}, "mean_basin_volumes_Å3": {"Zr": 16.6, "O": 10.7, "N": 11.8}}, "ground_state": {"method": "r²SCAN", "program": "our DFT code", "energy_above_hull_meV_per_atom": 38, "magnetic_order": "none"}, "run_times": {"this_property": ["Our DFT code, r²SCAN single point with Bader charges (10 atoms, 9×9×9 k-mesh): 11 s on 16 vCPUs (AMD EPYC)."]}}